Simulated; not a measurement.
{"fragment": "CH3CH2CH2C", "formula": "C4H7", "face": "Al₃Sc(111)", "about": "Part of a network of reactions for the thermal atomic layer deposition of Al3Sc on itself. The slab was cut from the crystal at rev-vdW-DF2's lattice (a = 4.094 Å), and is 7.3 Å thick, with its lowest 50% of atoms held and Al and Sc outermost. In rev-vdW-DF2 it had the lowest surface energy of 9 endings of 5 low-index faces that aren't polar, each in its smallest cell, at chemical potentials midway between those of the film's equilibria with its two neighbouring solids. In rev-vdW-DF2's tests of this slab with Cl, CO and an adatom, a finer k-mesh than the energies' moved an energy of adsorption by up to 0.03 eV (2.3%), a wider cell (where the site was the same) by 0.04 eV (2.8%), and more held layers by 0.11 eV (7.6%), where the percentages are of those energies' mean size.", "method": "Plane-wave PAW DFT. rev-vdW-DF2 made the structures and vibrations, from starts that learned potentials proposed, and r²SCAN+rVV10, optB88-vdW and RPBE are single points on those structures. optB88-vdW is close kin to rev-vdW-DF2, so their agreement shows little, and RPBE has no dispersion, so it binds large fragments too weakly. A star marks what is adsorbed. Each fragment is alone in its cell on a clean face, where a film that grows is crowded and rough. Energies are electronic, with no zero-point energy unless they say so. The slab is Al48Sc16, with its lowest 32 atoms held, in a cell of 1.16 nm² by 25 Å, with a dipole correction. Its k-mesh is 2×2 shifted for structures and 3×3 shifted for energies, which are extrapolated from a Gaussian smearing of 0.2 eV. Each energy had a search for lower electronic states. rev-vdW-DF2's also tested for a magnet, and the other methods have spin only where it found one. Free molecules and solids were relaxed in rev-vdW-DF2 too, in cells and meshes of their own, and each method has one cutoff for them and the slab. Atoms count as bonded within 1.22 times the sum of their covalent radii plus 0.1 Å, and hollows of different stacking aren't told apart. Wavenumbers are with the slab held still, so by the reduced mass the stretch of a bond to one of its atoms is too low, by up to about half where that atom is much the lighter.", "search": "The learned potential PET-MAD relaxed 112 starts, which were made by docking it at random sites. It then tried 64 changes to the lowest. Another learned potential relaxed 144 more starts. DFT relaxed 5 of the proposed structures.", "known_errors": ["Against 9 binding energies of H, O and small molecules on Ru, Rh and Ir, derived from measurements, the mean absolute error was 0.33 eV (29% of the mean size) in rev-vdW-DF2, 0.49 (43%) in r²SCAN+rVV10, 0.33 (29%) in optB88-vdW and 0.29 (25%) in RPBE. In rev-vdW-DF2, all of them were too strong. RPBE's error is mostly that of NH₃ and two alkanes, which it binds too weakly or not at all. In rev-vdW-DF2, 7 differences between them of over 0.2 eV (0.61 on average) were 25% off, and 100% had the right sign. So rev-vdW-DF2 missed our pass mark (0.2 eV and 25%, with differences under 50% off and 85% right in sign). Trends between faces are barely tested. No measured case had a halogen, a precursor or a large ligand, or was on Mo or a compound.", "A random 75 early fragments were searched again, about three times as hard and from another seed. In rev-vdW-DF2 that found a state over 0.1 eV lower (3% of a mean formation energy) in 6 of them, by at most 0.8 eV. The larger ones among them had had about 50 to 65 starts on PET-MAD, where later ones have 112."], "first_starts_that_became_something_else_on_PET-MAD": {"CH3CH2CHC* + H*": 1}, "formation_energy_eV": {"reaction": "4 CH4(g) → CH3CH2CH2C* + 4.5 H2(g)", "rev-vdW-DF2": 3.06, "r²SCAN+rVV10": 3.48, "optB88-vdW": 2.96, "RPBE": 4.29, "range": "1.33 eV, 39% of their mean size (0.52 eV without RPBE)", "signs": "agree"}, "in_rev-vdW-DF2": {"bonded": "C to 2 Al and 1 Sc; C to 1 Sc; H to 1 Sc", "bonds_to_the_slab_Å": {"C1–Al(s)": [1.96, 1.98], "C1–Sc(s)": [2.19], "C2–Sc(s)": [2.58], "H3–Sc(s)": [2.14]}, "own_bonds_Å": {"C1–C2": 1.5, "C2–H3": 1.16, "C2–C5": 1.54, "C5–C8": 1.53}, "bader_charge_e": -1.81, "bader_charges_e": {"C1": -1.74, "C2": 0.0, "C5": 0.06, "C8": 0.03}, "work_function_eV": {"clean": 4.43, "with_it": 4.24}, "d_band_centre_of_the_bonded_atoms_when_clean_eV": 1.95, "largest_move_of_a_slab_atom_Å": 0.18, "wavenumbers_cm-1": "51 63 105 171 197 259 378 392 422 569 759 820 862 982 1053 1067 1081 1208 1251 1289 1313 1358 1426 1439 1448 1452 2355 2894 2908 2936 2946 2998 3010", "poses_and_their_eV_above_it_on_the_structures_mesh": [["C to 2 Al and 1 Sc; C to 1 Sc; H to 1 Sc", 0.0], ["C to 2 Al and 1 Sc", 0.03]], "structure_Å": "C1 0.00 0.00 1.19; C2 -0.01 0.95 2.34; H3 -0.06 2.06 2.02; H4 0.94 0.92 2.90; C5 -1.18 0.78 3.33; H6 -1.17 1.61 4.05; H7 -2.13 0.87 2.77; C8 -1.13 -0.55 4.07; H9 -1.97 -0.65 4.77; H10 -0.20 -0.65 4.65; H11 -1.18 -1.40 3.36; Sc(s) -0.02 1.77 -0.10; Al(s) -1.49 -0.79 0.16; Al(s) 1.47 -0.78 0.15"}, "run_times": ["a search for a fragment's poses with the learned potential PET-MAD (75 atoms): 488 s on 16 vCPUs (AMD EPYC).", "relaxations with a learned potential, and not DFT (75 atoms): 30 s on one shared H100.", "rev-vdW-DF2 relaxation of a slab, 6 runs (64 to 75 atoms): 17 to 159 s each on 16 vCPUs (AMD EPYC).", "rev-vdW-DF2 single point on a slab, with a search for lower electronic states, 3 runs (64 to 75 atoms): 14 to 229 s each on 16 vCPUs (AMD EPYC).", "r²SCAN+rVV10 single point on a slab, with a search for lower electronic states, 2 runs (64 to 75 atoms): 59 to 105 s each on 16 vCPUs (AMD EPYC).", "optB88-vdW single point on a slab, with a search for lower electronic states, 2 runs (64 to 75 atoms): 23 to 44 s each on 16 vCPUs (AMD EPYC, Intel Xeon).", "RPBE single point on a slab, with a search for lower electronic states, 2 runs (64 to 75 atoms): 12 to 26 s each on 16 vCPUs (AMD EPYC).", "rev-vdW-DF2 force constants of an adsorbate by finite differences in the DFT code, 2 runs (75 atoms): 414 to 516 s each on 16 vCPUs (AMD EPYC)."]}